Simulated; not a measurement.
{"material": "Fm-3m Ni(100) on Cmcm TiSi₂(010)", "family": "joints between two conductors", "design": {"substrate": "TiSi2 Cmcm", "film": "Ni", "fit": 1}, "method": "One abrupt interface between two stoichiometric slabs in vacuum, at 0 K, with the film strained to the substrate. Indices are on the axes of each space group's standard setting. Each crystal was relaxed beforehand in r²SCAN+rVV10 in VASP. The learned potential PET-MAD ranked its faces and endings, and with D3 chose the arrangement, and but for magnetic metals and some other magnets set the film's thinning and inner displacements and each slab's far face, which DFT holds as they are. r²SCAN+rVV10 in our DFT code (PAW, 480 eV, dipole correction) relaxed up to 6 Å on each side of the interface, and the same atoms of each slab alone, for up to three pairs of endings. The values are those of the pair with the highest work of separation less the cost of its two cuts, which is the potential's less what the bare slabs gain in DFT.", "check_against_measurements": {"summary": "The works were compared with published values for 30 pairs. The 6 pairs of solid elements, whose values rest on estimated surface energies, were 0.27 J/m² off (root mean square), but the 24 of a metal on a carbide, nitride or boride, mostly measured as liquid drops and then raised by 28% (the median by which the solid metals' calculated surface energies exceed their liquids' measured surface tensions), were 1.3 J/m² too high on average, and their differences hardly beat predicting none (1.15 against 1.26 J/m²). The work functions of 41 faces, nearly all of elements, were 0.31 eV off, and 0.11 eV too low on average. Works between other compounds, and the distance, are unchecked. About a fifth of the library was added after this comparison: most of its magnets, ordered alloys and semimetals, every crystal of over 24 atoms, and those with Pr, Nd or a noble gas.", "properties": {"work of separation": {"bar": "missed, with an error in a change of 1.18 J/m², against a bar of 0.45 and 1.44 for predicting no change", "least_change_taken_as_resolved": "1.45 J/m²"}, "contact potential": {"bar": "missed, with an error in a change of 0.41 eV, against a bar of 0.30 and 0.82 for predicting no change", "least_change_taken_as_resolved": "0.45 eV"}}}, "warnings": ["Nothing tests how far the two crystals would react in time, or whether this interface could be grown. Other faces, endings or oxygen contents can give very different values."], "substrate": {"formula": "TiSi2", "space_group": "Cmcm", "lattice_lengths_A": [3.522, 13.501, 3.563], "face": "(010)", "cells_in_the_ending": 1, "outer_planes_before_relaxing": "Si₂, Ti at 2.0 Å, Si at 2.6 Å", "on_the_relaxed_bare_face": "each element's outermost atom lies at a depth of 0.0 Å for Si and 2.1 Å for Ti", "bare_work_function_eV": 5.3}, "film": {"formula": "Ni", "space_group": "Fm-3m", "lattice_lengths_A": [3.469, 3.469, 3.469], "face": "(100)", "cells_in_the_ending": 1, "outer_planes_before_relaxing": "Ni, Ni at 1.7 Å", "note": "The lattice lengths are the unstrained crystal's, and the bare levels the strained film's.", "bare_work_function_eV": 5.02}, "fit": "2 cells of Ni(100) on 1 of TiSi₂(010), with [010] along [100], in 12.6 Å² and 26 atoms; the film is strained by +2.7% and +1.5% in the plane and −2.3% along its normal", "values": {"work_of_separation_J_per_m2": 5.95, "shortest_distance_across_A": 2.3, "contact_potential_eV": -0.28}, "standard_errors": {"work_of_separation_J_per_m2": 0.12, "contact_potential_eV": 0.53, "shortest_distance_across_A": 0.01}, "definitions": {"work_of_separation_J_per_m2": "The energy to part the interface into two relaxed slabs, with the film still strained.", "shortest_distance_across_A": "The shortest distance between an atom of the substrate and one of the film.", "contact_potential_eV": "The film's work function less the substrate's, on the bare faces that join.", "standard_errors": "Rough allowances for tied endings, a field in a slab, charge in r²SCAN's bands or a semimetal's gap on the k-mesh. They aren't statistical, and leave out the method's own error."}, "search": ["the learned potential PET-MAD, with D3's dispersion, relaxed 30 placings of 3 pairs of endings, and has a work of separation of 6.32 J/m² for this one", "TiSi₂ ends, before relaxing and in one cell of its face, in Si₂, Ti at 2.0 Å, Si at 2.6 Å", "in the search, ferromagnetic Ni kept its bulk's structure throughout"], "other_endings": ["in the same DFT with TiSi₂ ending in Si, Ti at 0.6 Å, Si₂ at 2.6 Å, which ranks 0.12 J/m² behind: contact potential +0.78 eV and work of separation 5.72 J/m², with a bare work function of 4.24 eV for TiSi₂ and Ni–Si nearest across (its joined cell's furthest atom, of Ti, moved 0.07 Å)", "in the same DFT with TiSi₂ ending in Ti, Si at 0.6 Å, Si at 2.2 Å, Ti at 2.8 Å, which ranks 1.17 J/m² behind: contact potential +1.32 eV and work of separation 4.83 J/m², with a bare work function of 3.70 eV for TiSi₂ and Ni–Si nearest across (its joined cell's furthest atom, of Si, moved 0.45 Å)", "another pair of endings ties with the first, in this ranking or in the potential's alone, so its values could have come first"], "bonding": "shortest distance across 2.30 Å (Ni–Si, the film's atom first); contacts within 1.17 times their covalent radii and 0.7 Å of both atoms' shortest: Ni–Si 63.7 per nm² at 2.30–2.38 Å", "structure": {"cell_A": [[3.522, 0.0, 0.0], [0.0, 3.563, 0.0], [0.0, 0.0, 36.0]], "symbols": "Ti Si Si Ti Si Si Ti Si Si Ti Si Si Ni Ni Ni Ni Ni Ni Ni Ni Ni Ni Ni Ni Ni Ni", "substrate_atoms": 12, "positions_from_the_learned_potential_A": [[3.52, 0.89, 6.54], [1.76, 2.67, 6.72], [1.76, 0.89, 8.45], [0.0, 2.67, 9.12], [0.0, 0.89, 11.07], [1.76, 2.67, 11.08], [1.76, 0.89, 13.06], [3.52, 2.67, 13.64], [0.0, 0.89, 15.2], [1.77, 2.67, 15.83], [1.76, 0.89, 17.78], [0.0, 2.67, 17.79], [1.77, 2.68, 29.46], [1.77, 0.89, 27.77], [1.77, 2.68, 26.07], [1.77, 0.89, 24.38], [1.77, 2.68, 22.68], [1.77, 0.89, 20.99], [1.77, 2.68, 19.3], [0.0, 0.89, 29.46], [0.0, 2.68, 27.77], [0.0, 0.89, 26.07], [0.0, 2.68, 24.38], [0.0, 0.89, 22.68], [0.0, 2.68, 20.99], [0.0, 0.89, 19.3]], "relaxed_positions_A": [[3.52, 0.89, 6.54], [1.76, 2.67, 6.72], [1.76, 0.89, 8.45], [0.0, 2.67, 9.12], [0.0, 0.89, 11.07], [1.76, 2.67, 11.08], [1.76, 0.89, 13.06], [3.52, 2.67, 13.62], [0.0, 0.89, 15.2], [1.76, 2.67, 15.79], [1.76, 0.89, 17.78], [-0.0, 2.68, 17.78], [1.76, 2.68, 29.49], [1.76, 0.9, 27.8], [1.76, 2.68, 26.1], [1.76, 0.9, 24.41], [1.76, 2.68, 22.72], [1.76, 0.9, 21.07], [1.76, 2.68, 19.35], [-0.0, 0.9, 29.49], [-0.0, 2.68, 27.8], [-0.0, 0.9, 26.1], [-0.0, 2.68, 24.41], [-0.0, 0.9, 22.73], [-0.0, 2.68, 21.07], [-0.0, 0.9, 19.26]], "largest_force_eV_per_A": 0.032}, "run_times": ["structure search with the learned potential PET-MAD and D3 (26 atoms): 80 s on 16 vCPUs (AMD EPYC).", "r²SCAN+rVV10 relaxation of a slab in our DFT code, 7 runs (12 to 26 atoms): 21 to 161 s each on 16 vCPUs (AMD EPYC, Intel Xeon).", "r²SCAN+rVV10 single point of a slab in our DFT code, 7 runs (12 to 26 atoms): 13 to 165 s each on 16 vCPUs (AMD EPYC, Intel Xeon)."]}